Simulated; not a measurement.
{"formula": "Sc2MgC", "space_group": "P6_3/mmc", "property": "plasma frequency and Fermi velocity", "method": {"name": "r²SCAN", "program": "The DFT code and BoltzTraP2 26.3.1", "known_error": "In our tests on 28 metals, its plasma frequencies missed the measured ones by 13% in the median and were mostly too high, most of all in the magnets Fe and FeSn, at 1.7 and 2.6 times the measured."}, "notes": ["BoltzTraP2 interpolated the bands from 165 irreducible k-points. The sums over the Fermi surface are at 300 K, without spin–orbit coupling. The plasma frequency is Drude's, unscreened. All electrons are taken to have one mean free path λ, which isn't calculated. Correlations that make electrons heavier are left out.", "These are the figures of the magnetic order that is given, and can change much with that order."], "caution": "The crystal's structure or ground state is in some doubt; see the notes after the results.", "values": {"plasma_frequency_eV": 1.86, "rms_fermi_velocity_1e5_m_per_s": 2.68, "resistivity_times_mean_free_path_1e-16_ohm_m2": 40.6, "lowest_plasma_frequency_eV": 1.24, "highest_plasma_frequency_eV": 2.11, "resistivity_times_mean_free_path_along_best_axis_1e-16_ohm_m2": 32.9, "resistivity_times_mean_free_path_along_worst_axis_1e-16_ohm_m2": 75.4}, "structure": {"cell": {"a": 3.32, "c": 16.253}, "sites": [["Sc", "4f", "1/3", "2/3", 0.5753], ["Mg", "2c", "1/3", "2/3", 0.25], ["C", "2a", 0, 0, 0]], "relaxed_in": "r²SCAN", "starting_structure": "a calculated one, made by putting other elements into a structure from the Materials Project or the Crystallography Open Database and relaxing it with the learned potential PET-OMat"}, "ground_state": {"method": "r²SCAN", "program": "dft", "energy_above_hull_meV_per_atom": 8, "magnetic_order": "antiferromagnetic"}, "notes_on_the_results": {"notes": ["The plasma frequency is 2.11 eV in the ab plane and 1.24 along c, with a root mean square of 1.86. On their own k-mesh, these sums have 0.36 states per eV and atom at the Fermi level.", "The resistivity times λ is 32.9 × 10⁻¹⁶ Ω m² in the ab plane and 75.4 along c, with a harmonic mean of 40.6.", "The remaining notes are on the crystal's structure and ground state.", "The crystal lies 8 meV per atom above another structure of this formula, one from Alexandria in space group R-3m.", "Only some starts reach its moments, and DFT often gives such a metal moments that the real one lacks, so this one's may not be real."]}, "run_times": {"this_property": ["r²SCAN single point with band energies, 3 runs (8 atoms, 675 k-points, spin-polarised): from 13 s (bands at 64 k-points) to 28 s (bands at 320 k-points) on 16 vCPUs (AMD EPYC), summing to 57 s.", "BoltzTraP2, band interpolation and Boltzmann transport, 2 runs (8 atoms, 12 bands): 4 s (64 irreducible k-points) and 4 s (165 irreducible k-points) on 4 vCPUs (AMD EPYC).", "Together these used 16 vCPU-minutes."]}}